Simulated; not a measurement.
{"formula": "SrAlGe", "space_group": "P-6m2", "property": "electron–phonon coupling and superconductivity", "method": {"name": "An attempt at harmonic phonons and their coupling to the electrons by linear response in r²SCAN, without spin–orbit coupling", "program": "dft", "known_error": "In our tests, several metals that have been made had an imaginary phonon in PBEsol, and of the 48 that didn't, three had one in r²SCAN."}, "structure": {"cell": {"a": 4.298, "c": 4.772}, "sites": [["Sr", "1a", 0, 0, 0], ["Al", "1d", "1/3", "2/3", 0.5], ["Ge", "1f", "2/3", "1/3", 0.5]], "relaxed_in": "r²SCAN", "starting_structure": "a calculated one from the Materials Project"}, "values": {"electron_phonon_coupling_lambda": null, "superconducting_temperature_K": null}, "measured": ["The measured superconducting critical temperature is 6.7 K, by magnetisation and specific heat, on an arc-melted polycrystal (Walicka et al., Journal of Physics: Condensed Matter, 2025)."], "ground_state": {"method": "r²SCAN", "program": "dft", "energy_above_hull_meV_per_atom": 0, "magnetic_order": "none"}, "notes_on_the_results": {"notes": ["No value is given. In r²SCAN it has an imaginary harmonic phonon, of 3.0i meV at q = (0.25, 0, 0.33) in the reciprocal axes of the cell that is given, but the energy's curvature along that mode is only −0.086 eV/Å². That is small enough to be an error of the meshes or the functional. In that phonon, Al has 71% of the atoms' mean square displacement and Ge 28%. That displacement is 99% along c. Of the mean square motion between Al and its nearest neighbours (Ge), nearly all is across the bonds. The run stops at the first phonon past about 2.5i meV, so any that it hadn't reached may be more strongly imaginary. There were 3 runs, in which the phonons' mesh, the k-points and the Fermi surface's mesh stood for supercells of the following widths. At 13, 39 and 103 Å, a calculated phonon was imaginary, at 1.1i meV. At 14, 43 and 115 Å, a calculated phonon was imaginary, at 3.1i meV. At 14, 57 and 115 Å, a calculated phonon was imaginary, at 3.0i meV."]}, "run_times": {"this_property": ["r²SCAN single point (3 atoms, 135 k-points): 5 s on 4 vCPUs (AMD EPYC).", "r²SCAN relaxation (3 atoms, 648 k-points, 4 steps): 10 s on 4 vCPUs (AMD EPYC).", "r²SCAN relaxation (3 atoms, 3,584 k-points, 4 steps): 12 s on 16 vCPUs (AMD EPYC).", "r²SCAN DFPT electron–phonon coupling with its ground state, Boltzmann resistivity and Eliashberg equations, stopped early after an imaginary phonon, 2 runs (3 atoms): 8.0 min (9×9×9 k-mesh, 3×3×3 q-mesh) and 9.8 min (1,296 k-points, 48-point q-mesh) on 16 vCPUs (AMD EPYC).", "r²SCAN DFPT electron–phonon coupling with its ground state, Boltzmann resistivity and Eliashberg equations, stopped early after an imaginary phonon (3 atoms, 3,072 k-points, 48-point q-mesh): 22 min on 60 vCPUs (Intel Xeon).", "Together these used 27 vCPU-hours."]}}